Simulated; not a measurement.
{"material": "amorphous Al₀.₆Ga₀.₄O₁.₅ on monolayer MoS₂", "family": "amorphous insulators on monolayer channels", "design": {"channel": "MoS2", "host": "Al", "guest": "Ga", "share": 0.4, "nitrogen": 0}, "what": "one periodic stack of amorphous Al₀.₆Ga₀.₄O₁.₅ and monolayer MoS₂, with two interfaces", "formula": "Al32Ga22Mo12H8O85S24", "method": "A stack is periodic, with one perfect trigonal prismatic sheet of 12 formula units between the two faces of a film of the insulator. The film was melted and quenched alone by the learned potential PET-MAD, with every mass set to 25 u, and four hydrogens on each face, which extra anions balance (two H₂O in an oxide). Restraints kept it within 21 Å, the anions apart, and each hydrogen on an anion near its face. That potential, with D3's dispersion, laid the sheet on the film and set the stack's height. Then r²SCAN+rVV10 relaxed its atoms for up to about eight steps at Γ, and r²SCAN at one other k-point lined up the sheet and the film's middle by the potentials at their atoms. The insulator's edges are medians over 6 cells of the glass alone, which PET-MAD quenched and r²SCAN relaxed. They are from PBE0 with 1/ε∞ of exact exchange, in one snapshot of PET-MAD's zero-point and 300 K vibrations. The sheet is cut from the 2H crystal, as r²SCAN+rVV10 relaxes that. Its edges are the free sheet's in HSE06, each moved as spin–orbit coupling moves r²SCAN's. The code is our DFT code, but for the crystal, the spin–orbit shifts and the glass's ε∞, which are VASP's.", "check_against_measurements": {"summary": "This method failed its check, against 20 barriers for holes by photoemission on MoS₂ and WS₂ of one or more layers. A change of insulator was 1.31 eV off (root mean square), where 0.5 was allowed and predicting no change gives 1.28. The values were 1.0 eV off, and the worst, one each of TiO₂ and ZnO, 2.5 eV. Three changes of channel on silica were 0.95 eV off, against 0.57. Six conduction edges by internal photoemission were from 0.4 eV too low to 1.4 eV too high. These figures are from before hydrogen was tethered to the anions in the melt. The channel's gap, which the barrier for electrons subtracts, is unchecked, as are the density, the permittivity and the bonds.", "properties": {}}, "caveats": ["The barriers rest on the dipoles of the film's faces, which the potential and the assumed amount of hydrogen set, and the standard errors leave that out. The potential feels no long-range field, and nothing keeps a film unpolarised. So a stack's barriers are for the film's middle, between faces whose own can differ by 2 eV. An insulator that is grown on a sheet may meet it quite differently, and its screening of the sheet's gap isn't included.", "A stack has a gap if r²SCAN gives it over 0.3 eV at its one k-point. The others are averaged in, and the mean is unsound if they are the majority.", "By our own rule, a cell is partly crystallised if its cations' strongest Bragg peak is over half a perfect crystal's. Glassy ones have 0.15 to 0.4 of it, and some lie between.", "The hybrid's gaps of these glasses can miss those of real films by about 2 eV either way. Silica's is 9.9 eV against a measured 8.9 (Afanas'ev and Stesmans, 2000).", "The quick quench leaves defects in some films, such as molecules of water, or silicon with under four anions."], "against_photoemission": "This very pair wasn't compared. In the check's Al₂O₃ on monolayer MoS₂, the insulator's conduction edge over the channel's valence edge is 0.31 eV above one group's measured value, and the barrier for holes is 0.61 eV below one group's measured value. In the check's Al₂O₃ on multilayer MoS₂, the barrier for holes is within 0.1 eV of the median of 2 series of measurements (whose values span 0.0 eV). In the check's Al₀.₇₁Hf₀.₂₉O₁.₆₅ on multilayer MoS₂, the barrier for holes is 0.25 eV below one group's measured value. This design may miss by another amount.", "this_stack": {"electron_barrier_ev": 0.807, "hole_barrier_ev": 3.198, "r2scan_gap_at_one_k_point_ev": 2.112}, "mean_of_all_stacks": {"electron_barrier_ev": 1.275, "hole_barrier_ev": 2.723, "percent_with_a_gap": 100.0}, "partly_crystallised": false, "strongest_bragg_peak_of_the_cations": 0.191, "closest_pair_across_without_hydrogen": {"atoms": "S–O", "angstrom": 2.94}, "hydrogens_on_no_anion": 0, "oxygens_with_two_or_more_hydrogens": 1, "quench_ps": 14.4, "structure_from_learned_potential": {"lattice_angstrom": [[11.0, 0.0, 0.0], [-5.5, 9.526, 0.0], [0.0, 0.0, 26.551]], "sites_fractional": [["Mo", 0.1761, 0.6865, 0.0551], ["S", 0.8435, 0.3536, 0.9964], ["S", 0.8417, 0.3524, 0.1128], ["Mo", 0.3421, 0.0194, 0.0542], ["S", 0.01, 0.6866, 0.9963], ["S", 0.0091, 0.6867, 0.1135], ["Mo", 0.1756, 0.1849, 0.0546], ["S", 0.843, 0.8526, 0.9959], ["S", 0.8426, 0.8536, 0.1128], ["Mo", 0.3433, 0.5192, 0.0552], ["S", 0.0106, 0.187, 0.996], ["S", 0.0087, 0.1853, 0.1131], ["Mo", 0.5091, 0.8543, 0.0538], ["S", 0.1786, 0.5202, 0.9973], ["S", 0.1764, 0.5197, 0.1138], ["Mo", 0.5091, 0.3518, 0.0544], ["S", 0.1754, 0.0192, 0.996], ["S", 0.1759, 0.0191, 0.1131], ["Mo", 0.6761, 0.6866, 0.0543], ["S", 0.3421, 0.3523, 0.9962], ["S", 0.3423, 0.3512, 0.1132], ["Mo", 0.8425, 0.0198, 0.0541], ["S", 0.5086, 0.6855, 0.996], ["S", 0.5101, 0.6892, 0.1125], ["Mo", 0.675, 0.1861, 0.0537], ["S", 0.3406, 0.8518, 0.9959], ["S", 0.3439, 0.8549, 0.1129], ["Mo", 0.8433, 0.5203, 0.0546], ["S", 0.5082, 0.1858, 0.9955], ["S", 0.5095, 0.1855, 0.1127], ["Mo", 0.0096, 0.8528, 0.0546], ["S", 0.6763, 0.5195, 0.996], ["S", 0.6758, 0.5199, 0.1129], ["Mo", 0.0102, 0.3528, 0.0549], ["S", 0.6761, 0.0201, 0.9951], ["S", 0.6758, 0.0218, 0.1119], ["O", 0.0274, 0.5895, 0.7997], ["Al", 0.2037, 0.3114, 0.334], ["Al", 0.5769, 0.3532, 0.6185], ["O", 0.5342, 0.6831, 0.3988], ["O", 0.9524, 0.8014, 0.6648], ["O", 0.3416, 0.9712, 0.5246], ["O", 0.63, 0.7678, 0.6233], ["Ga", 0.981, 0.248, 0.4251], ["Al", 0.2119, 0.044, 0.2971], ["Al", 0.6047, 0.089, 0.6604], ["Ga", 0.6405, 0.0445, 0.4288], ["O", 0.6121, 0.2607, 0.6684], ["Al", 0.6477, 0.3932, 0.7168], ["O", 0.3389, 0.2, 0.4739], ["O", 0.8025, 0.0419, 0.7996], ["O", 0.7208, 0.094, 0.2913], ["Ga", 0.8397, 0.6185, 0.4191], ["Al", 0.9492, 0.1995, 0.6653], ["Ga", 0.1128, 0.0166, 0.6615], ["O", 0.2309, 0.2901, 0.7607], ["O", 0.0403, 0.9404, 0.5022], ["O", 0.836, 0.0775, 0.4517], ["O", 0.2515, 0.6106, 0.405], ["O", 0.5234, 0.96, 0.6018], ["Al", 0.841, 0.1297, 0.3385], ["Al", 0.8716, 0.2167, 0.7886], ["O", 0.4778, 0.9612, 0.2638], ["O", 0.534, 0.7995, 0.8034], ["Al", 0.2989, 0.8419, 0.2589], ["Ga", 0.4916, 0.5779, 0.2782], ["O", 0.0605, 0.8973, 0.3271], ["Ga", 0.4619, 0.7704, 0.6032], ["O", 0.0249, 0.6695, 0.4028], ["O", 0.5244, 0.9977, 0.3697], ["O", 0.2216, 0.9501, 0.2418], ["O", 0.245, 0.7078, 0.2172], ["Ga", 0.1105, 0.6146, 0.5618], ["Al", 0.6201, 0.9259, 0.2621], ["O", 0.1753, 0.965, 0.6029], ["Ga", 0.6799, 0.7517, 0.3505], ["Al", 0.0939, 0.509, 0.8432], ["O", 0.1958, 0.1889, 0.2934], ["O", 0.0497, 0.3498, 0.8144], ["O", 0.6866, 0.9029, 0.2069], ["O", 0.4847, 0.5496, 0.2122], ["O", 0.1441, 0.7432, 0.7054], ["O", 0.6539, 0.5854, 0.5471], ["Al", 0.5132, 0.4403, 0.7909], ["O", 0.8922, 0.5786, 0.3025], ["Al", 0.1895, 0.5366, 0.6572], ["O", 0.8455, 0.4941, 0.715], ["O", 0.0157, 0.5322, 0.6374], ["O", 0.3202, 0.8501, 0.7701], ["O", 0.6909, 0.4922, 0.7813], ["O", 0.1457, 0.9177, 0.8465], ["O", 0.3196, 0.4978, 0.3133], ["O", 0.4729, 0.2944, 0.7487], ["Ga", 0.3713, 0.0066, 0.5985], ["Al", 0.3006, 0.2121, 0.7257], ["Al", 0.4517, 0.5016, 0.5453], ["O", 0.1848, 0.5317, 0.7258], ["O", 0.7768, 0.1985, 0.3875], ["Al", 0.9628, 0.9353, 0.3708], ["O", 0.2599, 0.4088, 0.56], ["O", 0.7257, 0.8263, 0.4975], ["O", 0.9553, 0.0415, 0.6632], ["O", 0.6186, 0.1884, 0.4654], ["O", 0.7011, 0.7841, 0.7154], ["Al", 0.1781, 0.6686, 0.7598], ["O", 0.7879, 0.3109, 0.7978], ["O", 0.2628, 0.6795, 0.6069], ["O", 0.3707, 0.5498, 0.6525], ["Ga", 0.8131, 0.8531, 0.6574], ["O", 0.0493, 0.5155, 0.9037], ["Ga", 0.3319, 0.843, 0.4786], ["Al", 0.8462, 0.482, 0.7828], ["O", 0.2606, 0.2171, 0.6605], ["O", 0.571, 0.7692, 0.2981], ["Ga", 0.8014, 0.5562, 0.5411], ["O", 0.6327, 0.5737, 0.3172], ["O", 0.1824, 0.668, 0.4947], ["O", 0.4491, 0.3933, 0.5948], ["O", 0.829, 0.7661, 0.3943], ["O", 0.7523, 0.4213, 0.5893], ["O", 0.9889, 0.6902, 0.5578], ["O", 0.8068, 0.511, 0.4761], ["O", 0.0237, 0.2515, 0.3544], ["Al", 0.1018, 0.5808, 0.4352], ["O", 0.9939, 0.418, 0.5524], ["Ga", 0.7687, 0.3437, 0.4306], ["Ga", 0.1843, 0.0215, 0.455], ["O", 0.8264, 0.9604, 0.347], ["O", 0.2727, 0.9235, 0.4276], ["Al", 0.7168, 0.4636, 0.3193], ["O", 0.6399, 0.0066, 0.7078], ["Al", 0.4019, 0.833, 0.8235], ["Al", 0.6901, 0.756, 0.5604], ["Ga", 0.6807, 0.9166, 0.7562], ["Al", 0.3063, 0.3399, 0.4545], ["O", 0.7265, 0.4489, 0.3869], ["O", 0.6155, 0.4938, 0.6704], ["Al", 0.5592, 0.1151, 0.3086], ["Ga", 0.966, 0.6461, 0.6779], ["O", 0.4603, 0.496, 0.8433], ["O", 0.4038, 0.925, 0.8749], ["O", 0.9595, 0.2512, 0.7278], ["Ga", 0.4708, 0.1625, 0.5077], ["Ga", 0.0413, 0.7135, 0.3321], ["O", 0.5085, 0.8736, 0.4636], ["Al", 0.3419, 0.9302, 0.3663], ["O", 0.6269, 0.2925, 0.2995], ["Al", 0.4354, 0.6134, 0.8086], ["O", 0.3646, 0.0686, 0.327], ["O", 0.3994, 0.0052, 0.6688], ["Ga", 0.5437, 0.7189, 0.4691], ["O", 0.2768, 0.6328, 0.8222], ["Ga", 0.5459, 0.612, 0.6887], ["O", 0.3052, 0.3762, 0.3908], ["O", 0.4415, 0.501, 0.4782], ["O", 0.0882, 0.0615, 0.4092], ["O", 0.1124, 0.3487, 0.6426], ["Al", 0.878, 0.3739, 0.6073], ["Al", 0.2805, 0.9203, 0.7169], ["O", 0.2004, 0.0229, 0.7238], ["Al", 0.1274, 0.3605, 0.7544], ["Al", 0.0266, 0.8673, 0.5637], ["Ga", 0.8953, 0.9995, 0.5026], ["O", 0.491, 0.6881, 0.5439], ["Al", 0.2881, 0.3667, 0.6246], ["O", 0.4967, 0.194, 0.5756], ["O", 0.1315, 0.3, 0.4696], ["O", 0.2353, 0.7881, 0.3228], ["Al", 0.3597, 0.5601, 0.378], ["Ga", 0.0796, 0.3108, 0.5369], ["O", 0.8095, 0.2076, 0.6346], ["O", 0.963, 0.4053, 0.4399], ["O", 0.963, 0.1306, 0.5521], ["O", 0.8661, 0.8536, 0.5813], ["O", 0.4699, 0.5519, 0.7518], ["H", 0.4411, 0.452, 0.2033], ["H", 0.167, 0.9314, 0.2115], ["H", 0.2345, 0.6179, 0.2243], ["H", 0.6563, 0.808, 0.1971], ["H", 0.4746, 0.9555, 0.9003], ["H", 0.1308, 0.9928, 0.8358], ["H", 0.9796, 0.4306, 0.9194], ["H", 0.236, 0.9611, 0.863]]}, "structure_after_r2scan": {"lattice_angstrom": [[11.0, 0.0, 0.0], [-5.5, 9.526, 0.0], [0.0, 0.0, 26.551]], "sites_fractional": [["Mo", 0.2121, 0.7144, 0.0547], ["S", 0.8775, 0.381, 0.9969], ["S", 0.8786, 0.3815, 0.1134], ["Mo", 0.3788, 0.0488, 0.0544], ["S", 0.0457, 0.7149, 0.9958], ["S", 0.0459, 0.7155, 0.1136], ["Mo", 0.2115, 0.2145, 0.0542], ["S", 0.8793, 0.8822, 0.9954], ["S", 0.8786, 0.882, 0.1129], ["Mo", 0.379, 0.548, 0.0543], ["S", 0.0457, 0.2159, 0.9953], ["S", 0.0454, 0.2149, 0.1132], ["Mo", 0.5463, 0.8826, 0.0541], ["S", 0.2135, 0.5486, 0.996], ["S", 0.213, 0.5479, 0.1134], ["Mo", 0.5455, 0.3815, 0.0542], ["S", 0.2119, 0.0482, 0.9954], ["S", 0.2117, 0.0481, 0.1132], ["Mo", 0.7122, 0.7153, 0.0539], ["S", 0.3786, 0.3812, 0.9952], ["S", 0.3782, 0.3803, 0.1126], ["Mo", 0.8787, 0.0491, 0.0542], ["S", 0.5452, 0.7151, 0.9951], ["S", 0.5454, 0.7156, 0.1121], ["Mo", 0.7108, 0.2146, 0.0544], ["S", 0.3784, 0.8815, 0.9959], ["S", 0.3796, 0.8823, 0.1132], ["Mo", 0.8789, 0.5492, 0.0548], ["S", 0.5447, 0.2148, 0.9953], ["S", 0.5449, 0.2151, 0.1134], ["Mo", 0.0454, 0.8815, 0.0543], ["S", 0.7125, 0.5484, 0.9955], ["S", 0.7115, 0.5488, 0.1131], ["Mo", 0.0463, 0.382, 0.0546], ["S", 0.7123, 0.0491, 0.9952], ["S", 0.7122, 0.0496, 0.1128], ["O", 0.0149, 0.5761, 0.7995], ["Al", 0.1905, 0.303, 0.3342], ["Al", 0.5661, 0.3417, 0.618], ["O", 0.5224, 0.6714, 0.3995], ["O", 0.9383, 0.7867, 0.666], ["O", 0.329, 0.9596, 0.5245], ["O", 0.6166, 0.7577, 0.6226], ["Ga", 0.9682, 0.238, 0.4258], ["Al", 0.1996, 0.0345, 0.298], ["Al", 0.5933, 0.0776, 0.6603], ["Ga", 0.6278, 0.0339, 0.4292], ["O", 0.6036, 0.25, 0.6674], ["Al", 0.6359, 0.3826, 0.7159], ["O", 0.3245, 0.187, 0.4742], ["O", 0.7936, 0.0273, 0.7992], ["O", 0.7076, 0.0853, 0.2923], ["Ga", 0.8263, 0.6066, 0.4185], ["Al", 0.9359, 0.1852, 0.6658], ["Ga", 0.0977, 0.0019, 0.6618], ["O", 0.2194, 0.277, 0.7606], ["O", 0.0269, 0.9258, 0.5025], ["O", 0.8225, 0.0668, 0.4519], ["O", 0.2401, 0.6007, 0.4063], ["O", 0.5105, 0.9495, 0.6016], ["Al", 0.828, 0.1207, 0.3392], ["Al", 0.862, 0.2029, 0.7898], ["O", 0.4644, 0.9502, 0.2646], ["O", 0.5218, 0.7861, 0.8027], ["Al", 0.2857, 0.832, 0.2583], ["Ga", 0.477, 0.5712, 0.2785], ["O", 0.0487, 0.8884, 0.3282], ["Ga", 0.4506, 0.7608, 0.6024], ["O", 0.0122, 0.6586, 0.4031], ["O", 0.5112, 0.9868, 0.3703], ["O", 0.2081, 0.9406, 0.2428], ["O", 0.2256, 0.6978, 0.2169], ["Ga", 0.0971, 0.6003, 0.5622], ["Al", 0.6086, 0.9181, 0.2628], ["O", 0.1616, 0.9501, 0.6033], ["Ga", 0.667, 0.7418, 0.3507], ["Al", 0.0848, 0.4974, 0.8432], ["O", 0.1838, 0.1796, 0.2944], ["O", 0.0403, 0.3376, 0.8148], ["O", 0.6824, 0.9008, 0.2088], ["O", 0.4595, 0.5558, 0.2121], ["O", 0.1325, 0.728, 0.7042], ["O", 0.6405, 0.5727, 0.547], ["Al", 0.4917, 0.4113, 0.7929], ["O", 0.8771, 0.5714, 0.3034], ["Al", 0.1771, 0.5219, 0.6572], ["O", 0.8329, 0.4804, 0.716], ["O", 0.0021, 0.5179, 0.637], ["O", 0.3052, 0.8359, 0.7696], ["O", 0.6735, 0.4707, 0.7826], ["O", 0.3666, 0.184, 0.8346], ["O", 0.3069, 0.489, 0.3146], ["O", 0.4614, 0.2837, 0.7432], ["Ga", 0.3579, 0.9955, 0.5986], ["Al", 0.2853, 0.1935, 0.7268], ["Al", 0.4381, 0.4889, 0.5457], ["O", 0.172, 0.5171, 0.7256], ["O", 0.7629, 0.1887, 0.3878], ["Al", 0.9494, 0.9251, 0.3715], ["O", 0.247, 0.3946, 0.5605], ["O", 0.7141, 0.8142, 0.4976], ["O", 0.94, 0.0264, 0.6634], ["O", 0.6052, 0.1774, 0.4655], ["O", 0.6864, 0.7695, 0.7151], ["Al", 0.1655, 0.6538, 0.7592], ["O", 0.7777, 0.2955, 0.8], ["O", 0.251, 0.6644, 0.6069], ["O", 0.3569, 0.5329, 0.6537], ["Ga", 0.7987, 0.8374, 0.6573], ["O", 0.0533, 0.5187, 0.9036], ["Ga", 0.3193, 0.8309, 0.4786], ["Al", 0.8308, 0.4646, 0.7837], ["O", 0.2442, 0.2004, 0.6609], ["O", 0.5579, 0.7615, 0.2991], ["Ga", 0.7885, 0.5442, 0.5409], ["O", 0.6167, 0.5627, 0.3167], ["O", 0.1694, 0.6569, 0.4954], ["O", 0.4369, 0.3808, 0.5954], ["O", 0.8159, 0.7547, 0.3939], ["O", 0.7396, 0.4067, 0.5879], ["O", 0.9761, 0.6765, 0.5579], ["O", 0.7927, 0.4999, 0.4757], ["O", 0.0105, 0.2417, 0.3551], ["Al", 0.0891, 0.5704, 0.4358], ["O", 0.9813, 0.4039, 0.5522], ["Ga", 0.755, 0.333, 0.4306], ["Ga", 0.171, 0.008, 0.4556], ["O", 0.8137, 0.9512, 0.3478], ["O", 0.2592, 0.9109, 0.4276], ["Al", 0.7015, 0.453, 0.319], ["O", 0.6281, 0.9929, 0.7073], ["Al", 0.3899, 0.8206, 0.8225], ["Al", 0.6777, 0.7437, 0.5604], ["Ga", 0.6695, 0.9033, 0.756], ["Al", 0.2923, 0.3269, 0.455], ["O", 0.7128, 0.4376, 0.3865], ["O", 0.6107, 0.4867, 0.6688], ["Al", 0.5461, 0.105, 0.3093], ["Ga", 0.9524, 0.6314, 0.678], ["O", 0.445, 0.4791, 0.8442], ["O", 0.396, 0.9298, 0.8686], ["O", 0.9477, 0.2379, 0.7284], ["Ga", 0.4579, 0.151, 0.5078], ["Ga", 0.0288, 0.704, 0.3324], ["O", 0.4963, 0.8623, 0.4639], ["Al", 0.329, 0.9184, 0.3665], ["O", 0.6125, 0.2817, 0.2995], ["Al", 0.4269, 0.5996, 0.8089], ["O", 0.3519, 0.0583, 0.3281], ["O", 0.3875, 0.9939, 0.6688], ["Ga", 0.5312, 0.7076, 0.4696], ["O", 0.2664, 0.6202, 0.8216], ["Ga", 0.5319, 0.5948, 0.6899], ["O", 0.2909, 0.3646, 0.3914], ["O", 0.4277, 0.4881, 0.4785], ["O", 0.0724, 0.0487, 0.4111], ["O", 0.0984, 0.3341, 0.6425], ["Al", 0.8648, 0.3596, 0.6068], ["Al", 0.2667, 0.9053, 0.7159], ["O", 0.1844, 0.0049, 0.7239], ["Al", 0.1163, 0.3473, 0.7545], ["Al", 0.0136, 0.8533, 0.5639], ["Ga", 0.8832, 0.9868, 0.5016], ["O", 0.478, 0.6762, 0.5435], ["Al", 0.2749, 0.3511, 0.6253], ["O", 0.4826, 0.1818, 0.5757], ["O", 0.1183, 0.2889, 0.47], ["O", 0.222, 0.7784, 0.3225], ["Al", 0.3475, 0.549, 0.3793], ["Ga", 0.067, 0.2965, 0.5376], ["O", 0.7975, 0.1938, 0.6343], ["O", 0.95, 0.3951, 0.4402], ["O", 0.9513, 0.1153, 0.5517], ["O", 0.8528, 0.8374, 0.5821], ["O", 0.4595, 0.5345, 0.753], ["H", 0.4201, 0.462, 0.1989], ["H", 0.1743, 0.9419, 0.2094], ["H", 0.2517, 0.627, 0.2139], ["H", 0.6538, 0.8079, 0.1968], ["H", 0.4135, 0.9244, 0.9039], ["H", 0.2959, 0.184, 0.8563], ["H", 0.9731, 0.4483, 0.9216], ["H", 0.3884, 0.1163, 0.8503]]}, "definitions": "The barrier for holes is the channel's valence edge less the insulator's, and that for electrons is the insulator's conduction edge less the channel's. By our own rule, the glass's valence edge passes over one filled level for every 20 anions, which in oxides usually puts it 0.2 to 0.7 eV under the highest, and with nitrogen can put it further. Its conduction edge passes over up to as many empty levels that are spread over fewer than ten atoms.", "run_times": ["r²SCAN and HSE06 on the channel in our DFT code, 2 runs (3 to 12 atoms): 8 to 30 s each on 16 vCPUs (AMD EPYC, Intel Xeon).", "melt, quench and vibrations of the glass with PET-MAD, 6 runs (125 atoms): 2,132 to 4,314 s each on 4 vCPUs (AMD EPYC).", "r²SCAN relaxation of the glass in our DFT code, 6 runs (125 atoms): 94 to 353 s each on 16 vCPUs (AMD EPYC, Intel Xeon).", "levels of the glass in our DFT code, once with HSE06 and twice with dielectric-dependent PBE0, 6 runs (125 atoms): 272 to 484 s each on 16 vCPUs (AMD EPYC, Intel Xeon).", "melt and quench of the film with PET-MAD, 16 runs (147 atoms): 997 to 3,388 s each on 4 vCPUs (AMD EPYC, Intel Xeon).", "relaxation of the sheet on the film with PET-MAD and D3, 16 runs (183 atoms): 475 to 765 s each on 4 vCPUs (AMD EPYC).", "r²SCAN+rVV10 relaxation of the stack in our DFT code, 16 runs (183 atoms): 52 to 253 s each on 16 vCPUs (AMD EPYC, Intel Xeon)."]}